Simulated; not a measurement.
{"formula": "ZnSeO3", "space_group": "Pbca", "property": "phonon spectrum", "method": {"name": "harmonic phonons by finite displacements in r²SCAN", "program": "The DFT code for the forces and phonopy 4.13 for the interpolation, with our own scripts for the force constants and sums", "known_error": "In our tests of r²SCAN on insulators without moments, the highest optical frequency at Γ, without any longitudinal shift, was typically 1.3% from the measured one (91 crystals) and the entropy at 298 K 1.2% (62), with nine in ten within about 6 and 4%, but one soft polar mode was 30% too low."}, "notes": ["The force constants are from frozen waves at 8 distinct wavevectors, on a superlattice that is at least 12 Å across.", "The LO–TO splitting is from Born charges and ε∞ found by perturbation theory with r²SCAN.", "The optical frequencies at Γ are without the shift of the longitudinal modes.", "The sums over the modes are given whether or not the crystal survives to each temperature, and leave out anharmonicity and thermal expansion.", "An instability between the calculated wavevectors could be missed, as could a weak one to a uniform strain.", "The Debye temperature is that of a Debye spectrum with the same mean frequency, and can lie far from the usual one, which rests on the sound waves.", "The dispersion's lines are in the reciprocal axes of the conventional cell, and run from Γ up to the wave that doubles the primitive cell. A point with * is interpolated, which is least sure for the lowest branches, and can make a real mode imaginary. At ζ = 0 the longitudinal modes have their shift for that direction. Only the lowest and the highest modes are listed, and … stands for the rest.", "Wavevectors q are in the reciprocal axes of the conventional cell.", "The remaining notes are on the crystal's structure and ground state.", "The gap in r²SCAN is typically 20 to 30% too narrow, by our tests."], "caution": "The crystal's structure or ground state is in some doubt; see the notes after the results.", "structure": {"cell": {"a": 6.222, "b": 11.983, "c": 7.246}, "sites": [["Zn", "8c", 0.1344, 0.0953, 0.1083], ["Se", "8c", 0.1098, 0.1425, 0.5439], ["O", "8c", 0.0185, 0.5933, 0.153], ["O", "8c", 0.1585, 0.5654, 0.5292], ["O", "8c", 0.1996, 0.233, 0.9666]], "relaxed_in": "r²SCAN", "starting_structure": "a measured one from the Crystallography Open Database"}, "values": {"has_imaginary_modes": false, "highest_frequency_cm-1": 863, "optical_frequencies_at_gamma_cm-1": [43, 45, 58, 67, 77, 79, 83, 92, 96, 98, 98, 105, 105, 115, 117, 120, 121, 123, 126, 126, 128, 131, 132, 135, 139, 143, 146, 147, 148, 153, 158, 159, 162, 162, 166, 166, 167, 168, 179, 189, 191, 204, 205, 207, 209, 211, 213, 222, 224, 224, 225, 231, 234, 267, 278, 278, 279, 281, 291, 299, 302, 315, 320, 326, 335, 339, 340, 349, 354, 366, 372, 383, 390, 395, 401, 406, 412, 423, 428, 435, 450, 471, 475, 497, 505, 516, 516, 518, 519, 521, 539, 539, 544, 660, 663, 671, 674, 676, 681, 685, 694, 700, 716, 718, 742, 744, 748, 786, 794, 798, 810, 811, 817, 823, 825, 825, 862], "highest_longitudinal_frequency_at_gamma_cm-1": 863, "frequencies_at_zone_boundary_cm-1": {"q = (0, 1/2, 0)": [23, 23, 44, 44, 68, 68, 77, 77, 83, 83, 92, 92, 94, 94, 103, 103, 105, 105, 112, 112, 125, 125, 126, 126, 134, 134, 144, 144, 150, 150, 152, 152, 153, 153, 157, 157, 159, 159, 161, 161, 170, 170, 195, 195, 207, 207, 212, 212, 217, 217, 218, 218, 228, 228, 231, 231, 277, 277, 279, 279, 282, 282, 304, 304, 315, 315, 337, 337, 347, 347, 357, 357, 374, 374, 384, 384, 394, 394, 409, 409, 429, 429, 439, 439, 478, 478, 502, 502, 516, 516, 518, 518, 533, 533, 542, 542, 661, 661, 673, 673, 684, 684, 688, 688, 711, 711, 744, 744, 762, 762, 785, 785, 809, 809, 814, 814, 823, 823, 863, 863], "q = (0, 0, 1/2)": [32, 32, 47, 47, 51, 51, 64, 64, 78, 78, 94, 94, 101, 101, 111, 111, 112, 112, 117, 117, 127, 127, 130, 130, 133, 133, 137, 137, 145, 145, 145, 145, 155, 155, 161, 161, 164, 164, 169, 169, 184, 184, 191, 191, 196, 196, 208, 208, 221, 221, 223, 223, 227, 227, 231, 231, 267, 267, 277, 277, 293, 293, 297, 297, 322, 322, 324, 324, 345, 345, 348, 348, 373, 373, 392, 392, 400, 400, 404, 404, 425, 425, 439, 439, 488, 488, 488, 488, 514, 514, 522, 522, 539, 539, 545, 545, 664, 664, 673, 673, 684, 684, 692, 692, 718, 718, 728, 728, 746, 746, 787, 787, 810, 810, 819, 819, 822, 822, 835, 835], "q = (0, 1/2, 1/2)": [51, 51, 51, 51, 64, 64, 64, 64, 89, 89, 89, 89, 100, 100, 100, 100, 111, 111, 111, 111, 124, 124, 124, 124, 137, 137, 137, 137, 144, 144, 144, 144, 159, 159, 159, 159, 164, 164, 164, 164, 183, 183, 183, 183, 211, 211, 211, 211, 221, 221, 221, 221, 229, 229, 229, 229, 271, 271, 271, 271, 297, 297, 297, 297, 320, 320, 320, 320, 349, 349, 349, 349, 382, 382, 382, 382, 403, 403, 403, 403, 432, 432, 432, 432, 488, 488, 488, 488, 516, 516, 516, 516, 543, 543, 543, 543, 667, 667, 667, 667, 687, 687, 687, 687, 726, 726, 726, 726, 769, 769, 769, 769, 816, 816, 816, 816, 829, 829, 829, 829], "q = (1/2, 0, 0)": [57, 57, 70, 70, 78, 78, 78, 78, 81, 81, 96, 96, 101, 101, 109, 109, 110, 110, 110, 110, 118, 118, 125, 125, 140, 140, 142, 142, 144, 144, 146, 146, 151, 151, 161, 161, 166, 166, 175, 175, 182, 182, 191, 191, 196, 196, 207, 207, 215, 215, 218, 218, 226, 226, 228, 228, 282, 282, 286, 286, 286, 286, 302, 302, 317, 317, 322, 322, 351, 351, 356, 356, 381, 381, 383, 383, 395, 395, 406, 406, 441, 441, 442, 442, 484, 484, 484, 484, 515, 515, 517, 517, 534, 534, 551, 551, 652, 652, 657, 657, 693, 693, 702, 702, 713, 713, 718, 718, 766, 766, 768, 768, 813, 813, 822, 822, 835, 835, 841, 841], "q = (1/2, 1/2, 0)": [61, 61, 61, 61, 83, 83, 83, 83, 88, 88, 88, 88, 100, 100, 100, 100, 115, 115, 115, 115, 131, 131, 131, 131, 132, 132, 132, 132, 144, 144, 144, 144, 156, 156, 156, 156, 171, 171, 171, 171, 186, 186, 186, 186, 197, 197, 197, 197, 220, 220, 220, 220, 227, 227, 227, 227, 283, 283, 283, 283, 293, 293, 293, 293, 321, 321, 321, 321, 353, 353, 353, 353, 385, 385, 385, 385, 398, 398, 398, 398, 442, 442, 442, 442, 484, 484, 484, 484, 517, 517, 517, 517, 541, 541, 541, 541, 654, 654, 654, 654, 696, 696, 696, 696, 714, 714, 714, 714, 769, 769, 769, 769, 817, 817, 817, 817, 839, 839, 839, 839], "q = (1/2, 1/2, 1/2)": [69, 69, 69, 69, 79, 79, 79, 79, 92, 92, 92, 92, 96, 96, 96, 96, 120, 120, 120, 120, 123, 123, 123, 123, 134, 134, 134, 134, 150, 150, 150, 150, 156, 156, 156, 156, 166, 166, 166, 166, 193, 193, 193, 193, 195, 195, 195, 195, 223, 223, 223, 223, 226, 226, 226, 226, 283, 283, 283, 283, 291, 291, 291, 291, 320, 320, 320, 320, 353, 353, 353, 353, 385, 385, 385, 385, 399, 399, 399, 399, 444, 444, 444, 444, 482, 482, 482, 482, 517, 517, 517, 517, 538, 538, 538, 538, 658, 658, 658, 658, 691, 691, 691, 691, 716, 716, 716, 716, 768, 768, 768, 768, 817, 817, 817, 817, 836, 836, 836, 836], "q = (1/2, 0, 1/2)": [70, 70, 70, 70, 76, 76, 76, 76, 88, 88, 88, 88, 100, 100, 100, 100, 113, 113, 113, 113, 124, 124, 124, 124, 139, 139, 139, 139, 146, 146, 146, 146, 160, 160, 160, 160, 167, 167, 167, 167, 188, 188, 188, 188, 203, 203, 203, 203, 217, 217, 217, 217, 228, 228, 228, 228, 282, 282, 282, 282, 292, 292, 292, 292, 320, 320, 320, 320, 353, 353, 353, 353, 383, 383, 383, 383, 402, 402, 402, 402, 443, 443, 443, 443, 482, 482, 482, 482, 515, 515, 515, 515, 539, 539, 539, 539, 656, 656, 656, 656, 695, 695, 695, 695, 715, 715, 715, 715, 766, 766, 766, 766, 817, 817, 817, 817, 836, 836, 836, 836]}, "dispersion_cm-1": {"(ζ, 0, 0)": {"ζ = 0": [0, 0, 0, 43, 45, 58, 67, 77, 79, 83, 92, 96, 98, 105, 105, 106, 115, "…", 818, 823, 825, 825, 862], "ζ = 1/4*": [29, 42, 55, 56, 63, 64, 71, 80, 84, 91, 91, 95, 95, 99, 101, "…", 828, 830, 830, 832, 854], "ζ = 1/2": [57, 57, 70, 70, 78, 78, 78, 78, 81, 81, 96, 96, 101, 101, 109, 109, 109, 109, 110, 110, 118, 118, 125, 125, 140, 140, 142, 142, 144, 144, "…", 768, 768, 813, 813, 821, 821, 835, 835, 841, 841]}, "(0, ζ, 0)": {"ζ = 0": [0, 0, 0, 43, 45, 58, 68, 77, 79, 83, 92, 96, 98, 99, 105, 105, 115, "…", 817, 823, 825, 862, 863], "ζ = 1/4*": [11, 23, 36, 40, 55, 61, 64, 79, 79, 87, 91, 94, 99, 101, 104, "…", 816, 823, 824, 862, 863], "ζ = 1/2": [23, 23, 44, 44, 68, 68, 77, 77, 83, 83, 92, 92, 94, 94, 103, 103, 105, 105, 112, 112, 125, 125, 126, 126, 134, 134, 144, 144, 150, 150, "…", 785, 785, 809, 809, 814, 814, 823, 823, 863, 863]}, "(0, 0, ζ)": {"ζ = 0": [0, 0, 0, 43, 45, 58, 67, 77, 79, 83, 94, 96, 98, 99, 105, 105, 115, "…", 817, 823, 825, 825, 862], "ζ = 1/4*": [18, 25, 37, 40, 46, 54, 68, 69, 79, 82, 93, 96, 99, 100, 108, "…", 819, 822, 824, 826, 852], "ζ = 1/2": [32, 32, 47, 47, 51, 51, 64, 64, 78, 78, 94, 94, 101, 101, 111, 111, 112, 112, 117, 117, 127, 127, 130, 130, 133, 133, 137, 137, 145, 145, "…", 787, 787, 810, 810, 819, 819, 822, 822, 835, 835]}}, "density_of_states": {"bin_width_cm-1": 50, "percent_of_modes": [2, 10, 15, 11, 9, 6, 5, 7, 5, 3, 7, 0, 0, 6, 4, 3, 6, 0]}, "mean_frequency_cm-1": 350, "mean_frequency_by_element_cm-1": {"Zn": 171, "Se": 260, "O": 440}, "debye_temperature_of_the_mean_frequency_K": 671, "widest_gap_cm-1": 91, "branch_groups": [{"branches": 56, "range_cm-1": [0, 235], "kinetic_energy_percent": {"Zn": 37, "O": 34, "Se": 29}}, {"branches": 8, "range_cm-1": [265, 305], "kinetic_energy_percent": {"O": 58, "Se": 25, "Zn": 17}}, {"branches": 16, "range_cm-1": [313, 413], "kinetic_energy_percent": {"O": 82}}, {"branches": 4, "range_cm-1": [423, 450], "kinetic_energy_percent": {"O": 94}}, {"branches": 12, "range_cm-1": [471, 560], "kinetic_energy_percent": {"O": 88}}, {"branches": 24, "range_cm-1": [651, 863], "kinetic_energy_percent": {"O": 86, "Se": 14}}], "zero_point_energy_meV_per_atom": 65.1, "vibrational_free_energy_meV_per_atom": {"50 K": 65, "100 K": 63, "200 K": 51, "298 K": 32, "600 K": -63, "1000 K": -243}, "vibrational_entropy_J_per_K_mol_atoms": {"50 K": 2.0, "100 K": 6.5, "200 K": 15.2, "298 K": 22.1, "600 K": 37.1, "1000 K": 49.2}, "isochoric_heat_capacity_J_per_K_mol_atoms": {"50 K": 4.1, "100 K": 9.3, "200 K": 15.7, "298 K": 19.1, "600 K": 23.0, "1000 K": 24.2}, "isochoric_specific_heat_at_298_K_J_per_g_K": 0.497, "mean_on_site_force_constant_N_per_m": {"Zn": 149, "Se": 540, "O": 234}, "rms_displacement_along_one_axis_at_298_K_Å": {"Zn": 0.1, "Se": 0.088, "O": 0.11}, "rms_displacement_along_one_axis_at_0_K_Å": {"Zn": 0.045, "Se": 0.039, "O": 0.061}, "rms_displacement_by_axis_at_298_K_Å": {"Zn": {"a": 0.099, "b": 0.089, "c": 0.111}, "Se": {"a": 0.081, "b": 0.087, "c": 0.096}, "O": {"a": 0.097, "b": 0.1, "c": 0.129}}}, "measured": ["Measured on ZnSeO3 (phase not stated): standard entropy 23.5 cal/(mol K) (298 K).", "Measured on ZnSeO3 (phase not stated): standard entropy 23.5 cal/(mol K), or 19.7 J/(K·mol of atoms) (298 K)."], "ground_state": {"method": "r²SCAN", "program": "dft", "energy_above_hull_meV_per_atom": 0, "magnetic_order": "none"}, "notes_on_the_results": {"notes": ["The zone's boundary is listed only where a wave doubles the cell. The softest mode there has 38% of its kinetic energy on Se, 37% on Zn and 25% on O, and moves the atoms mostly along c.", "The remaining notes are on the crystal's structure and ground state.", "Only estimates put some other structures of this formula higher, so one may still be lower. They rest partly on a stored DFT result in the DFT code's r²SCAN+rVV10, shifted by a fit to the scale of the DFT code's r²SCAN, and partly on a structure that a learned potential relaxed, and DFT didn't."]}, "run_times": {"this_property": ["r²SCAN single point (40 atoms, 32 k-points): 61 s on 4 vCPUs (AMD EPYC).", "r²SCAN single point, 135 runs: from 13 s (40 atoms, 32 k-points) to 55 s (80 atoms, 16 k-points) on 16 vCPUs (AMD EPYC), summing to 85 min.", "r²SCAN DFPT permittivity and Born charges with their ground state (40 atoms, 18 k-points, further k-points of its own for the field's response): 35 s on 16 vCPUs (Intel Xeon).", "phonopy, phonon spectrum and thermal properties from given force constants (40 atoms): 7 s on 4 vCPUs (AMD EPYC).", "phonopy, phonon density of states from given force constants (40 atoms): 3 s on 4 vCPUs (AMD EPYC).", "phonopy, phonon dispersion from given force constants (40 atoms): 2 s on 4 vCPUs (AMD EPYC).", "Together these used 23 vCPU-hours."]}}